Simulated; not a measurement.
{"material": "Nb₃In on Ge(001)", "family": "metallic compounds on silicon and germanium", "design": {"semiconductor": "Ge", "face": "(001)", "contact": "Nb3In"}, "name": "Nb₃In on Ge(001)", "semiconductor": "Ge", "semiconductor_face": "(001)", "contact": "Nb3In", "contact_structure": "relaxed from COD 1538629", "contact_space_group": "Pm-3n", "spin": "none, so any magnetic order is left out", "terminating_element": null, "segregated_element": null, "method": "Periodic cells of alternating semiconductor and contact, each with two interfaces and its own orientation of the contact, which takes the strain. The learned potential PET-MAD chose each cell's endings and arrangement. Our DFT code then relaxed all but the semiconductor's middle in r²SCAN (PAW, 480 eV). A barrier joins r²SCAN's Fermi level to the bulk's HSE06 band edges through the electrostatic potential in that middle, with spin–orbit coupling in the valence edge. It and the interface energy are means of the cell's two interfaces. The interface energy is against the bulk semiconductor and the strained contact, whose strain energy is the learned potential's, at the chemical potentials given, which are in the middle of any range that is left free, and against the pure element for any added atoms. That with no reservoir has each cell at the potentials that favour it least, of those that the two crystals allow. A relaxation has settled once its forces are under 0.12 eV/Å and the next step promises under 0.03 eV, or once they are under 0.35 eV/Å and two steps have gained under 0.03 eV.", "check_against_measurements": {"summary": "This method failed its comparison with measurements on such contacts. Against published barriers of 12 compound contacts on Si and Ge, half of them sputtered nitrides and most with one reading, it was 0.30 eV off (root mean square). The difference between two contacts was 0.36 eV off, which is worse than the 0.26 eV of predicting none, and had the right sign in only 7 of 18 pairs that differ by 0.2 eV or more. Three of the nitrides, including the worst miss, had an amorphous layer at the interface, which the calculation lacks, but it fails without them too. SiGe and interface energies are unchecked. So these values are this method's, and aren't known to be a real contact's.", "properties": {}}, "known_limit": "In the comparison with measurements, six of the seven contacts on Ge whose electron barriers were calculated under 0.35 eV measure 0.49 to 0.60 eV. So a low calculated electron barrier on Ge, or a high one for holes, is probably not a real contact's.", "notes": ["every interface is clean and at 0 K; the search lets the outer 3 to 4 Å of each crystal mix, which for a reactive metal can take up most or all of the contact, as that may be only 11 Å thick", "the search is short and can miss the lowest arrangement, and the barriers have no image lowering or band bending", "the k-mesh is shifted to leave out the zone's centre, so states at a band's very edge aren't sampled; a negative barrier means that the Fermi level lies in the band, and its size is rough", "VASP supplied the band edges' small steps from the k-mesh to the true extrema, and the spin–orbit shift"], "caution": "Some of these results are doubtful; see the notes after them.", "electron_barrier_eV": 0.52, "hole_barrier_eV": 0.13, "hse06_band_gap_eV": 0.65, "interface_energy_J_per_m2": 0.4, "interface_energy_with_no_reservoir_J_per_m2": 0.41, "values_are": "means over the cells", "cells_without_a_result": 0, "barrier_standard_error_eV": 0.14, "barrier_standard_error_is": "from the 0.14 eV by which such a contact's cells usually scatter", "chemical_potentials_against_the_elements_eV": {"Ge": 0.0, "Nb": -0.03, "In": -0.1}, "cells": [{"contact_face": "(210)", "contact_strains_percent": [6.9, -4.4], "area_angstrom2": 64.4, "formula": "Ge68In11Nb35", "electron_barrier_eV": 0.52, "hole_barrier_eV": 0.13, "interface_energy_J_per_m2": 0.4, "rough_electron_barriers_at_the_semiconductors_upper_and_lower_faces_from_the_field_in_its_middle_eV": [0.4, 0.64], "k_mesh": [6, 2, 1], "largest_force_eV_per_angstrom": 0.064, "relaxation_settled": true, "thickest_mixed_layer_angstrom": 2.8, "contact_atoms": 46, "contact_atoms_over_3.6_angstrom_from_the_semiconductors": 23, "structure_from_the_learned_potential": {"lattice_angstrom": [[4.013, 4.013, 0.0], [-8.027, 8.027, 0.0], [0.62, -1.095, 37.155]], "species": ["Nb", "Nb", "Nb", "Nb", "In", "Nb", "Nb", "In", "Nb", "Ge", "Nb", "Nb", "Nb", "Nb", "Ge", "Ge", "Ge", "Ge", "Ge", "In", "Ge", "Ge", "Ge", "Ge", "Ge", "Ge", "Ge", "Ge", "Ge", "Ge", "Ge", "Ge", "Ge", "Ge", "Ge", "Ge", "Ge", "Ge", "Ge", "Ge", "Ge", "Ge", "Ge", "Ge", "Ge", "Ge", "Ge", "Ge", "Ge", "Ge", "Ge", "Ge", "Ge", "Ge", "Ge", "Ge", "Ge", "Ge", "Ge", "Ge", "Ge", "Ge", "Ge", "Ge", "Ge", "Ge", "Ge", "Ge", "Ge", "Ge", "Ge", "Ge", "Ge", "Ge", "Ge", "Ge", "Ge", "Ge", "Nb", "Ge", "Ge", "Ge", "Nb", "Nb", "In", "Nb", "Nb", "Ge", "Nb", "In", "Nb", "Nb", "Nb", "Nb", "In", "Nb", "Nb", "In", "Nb", "Nb", "Nb", "In", "Nb", "Nb", "Nb", "In", "Nb", "Nb", "Nb", "In", "Nb", "Nb", "Nb", "In"], "cartesian_positions_angstrom": [[-4.436, 5.482, -15.573], [0.37, 4.778, -14.967], [1.436, 1.869, -14.873], [3.476, 3.788, -14.86], [-1.685, 6.78, -14.859], [-3.527, 9.03, -14.768], [-2.817, 4.024, -14.415], [-5.763, 7.324, -13.91], [-1.276, 2.314, -13.099], [1.567, 3.746, -12.895], [-1.412, 8.724, -12.683], [-3.34, 6.706, -12.382], [-4.522, 9.946, -12.374], [-0.469, 5.593, -12.38], [0.618, 0.669, -12.315], [-3.07, 4.043, -11.843], [-5.818, 6.947, -10.993], [-0.063, 3.163, -10.873], [-3.036, 8.702, -10.569], [1.476, 5.864, -10.175], [-1.838, 6.015, -10.1], [2.173, 2.244, -10.006], [-6.007, 8.139, -8.714], [-1.976, 4.025, -8.605], [-1.998, 7.921, -8.498], [2.09, 4.04, -8.392], [-4.046, 7.981, -7.16], [-3.956, 4.071, -7.125], [-7.915, 8.034, -7.115], [-0.008, 3.997, -7.098], [0.014, 2.001, -5.668], [-0.006, 6.037, -5.704], [-4.026, 6.037, -5.664], [-4.002, 10.01, -5.714], [-2.007, 10.033, -4.257], [2.007, 2.007, -4.257], [2.007, 6.02, -4.257], [-2.007, 6.02, -4.257], [-6.02, 8.027, -2.838], [2.007, 4.013, -2.838], [-2.007, 4.013, -2.838], [-2.007, 8.027, -2.838], [0.0, 8.027, -1.419], [-4.013, 8.027, -1.419], [4.013, 4.013, -1.419], [0.0, 4.013, -1.419], [-4.013, 6.02, 0.0], [-4.013, 10.033, 0.0], [0.0, 2.007, 0.0], [0.0, 6.02, 0.0], [2.007, 6.02, 1.419], [-2.007, 6.02, 1.419], [-2.007, 10.033, 1.419], [2.007, 2.007, 1.419], [-2.007, 4.013, 2.838], [-2.007, 8.027, 2.838], [-6.02, 8.027, 2.838], [2.007, 4.013, 2.838], [4.013, 4.013, 4.257], [0.0, 4.013, 4.257], [0.0, 8.027, 4.257], [-4.013, 8.027, 4.257], [-0.022, 2.003, 5.718], [0.013, 6.022, 5.664], [-3.992, 6.018, 5.708], [-4.016, 10.035, 5.653], [-2.028, 10.043, 7.091], [2.033, 2.033, 7.084], [-1.949, 6.007, 7.122], [1.948, 6.009, 7.16], [-6.007, 8.048, 8.49], [-2.024, 8.031, 8.537], [1.9, 3.979, 8.587], [-2.085, 4.027, 8.633], [-0.01, 0.316, 9.855], [-4.068, 7.653, 10.014], [-0.152, 3.601, 10.161], [-4.166, 4.413, 10.19], [-1.758, 6.082, 10.698], [-3.894, 10.14, 10.828], [0.911, 6.014, 10.829], [-5.639, 6.063, 11.828], [-0.736, 1.571, 12.067], [-3.742, 8.195, 12.639], [2.111, 2.462, 12.67], [-0.863, 7.641, 12.732], [-0.056, 4.455, 12.738], [-2.644, 5.576, 13.22], [-7.185, 7.774, 13.311], [-2.364, 2.791, 13.991], [-5.257, 6.26, 14.444], [2.374, 4.231, 15.071], [0.327, 2.308, 15.069], [-4.697, 9.348, 15.105], [-2.465, 7.57, 15.232], [-0.621, 5.272, 15.18], [-3.708, 4.656, 15.778], [-7.034, 7.706, 16.259], [-2.17, 2.861, 16.928], [-5.368, 10.058, 17.425], [-2.387, 9.2, 17.598], [0.631, 4.088, 17.498], [-4.37, 7.19, 17.474], [-1.383, 6.198, 17.565], [-0.612, 1.329, 18.084], [-3.758, 4.55, 18.679], [-6.989, 7.699, 19.252], [-2.128, 6.921, 19.847], [0.793, 5.907, 19.888], [-4.204, 8.931, 19.915], [-1.156, 3.915, 19.884], [1.768, 2.933, 19.916], [-5.436, 6.17, 20.395], [-0.578, 1.254, 21.066]]}, "structure_relaxed_in_r2scan": {"lattice_angstrom": [[4.013, 4.013, 0.0], [-8.027, 8.027, 0.0], [0.602, -1.161, 37.145]], "species": ["Nb", "Nb", "Nb", "Nb", "In", "Nb", "Nb", "In", "Nb", "Ge", "Nb", "Nb", "Nb", "Nb", "Ge", "Ge", "Ge", "Ge", "Ge", "In", "Ge", "Ge", "Ge", "Ge", "Ge", "Ge", "Ge", "Ge", "Ge", "Ge", "Ge", "Ge", "Ge", "Ge", "Ge", "Ge", "Ge", "Ge", "Ge", "Ge", "Ge", "Ge", "Ge", "Ge", "Ge", "Ge", "Ge", "Ge", "Ge", "Ge", "Ge", "Ge", "Ge", "Ge", "Ge", "Ge", "Ge", "Ge", "Ge", "Ge", "Ge", "Ge", "Ge", "Ge", "Ge", "Ge", "Ge", "Ge", "Ge", "Ge", "Ge", "Ge", "Ge", "Ge", "Ge", "Ge", "Ge", "Ge", "Nb", "Ge", "Ge", "Ge", "Nb", "Nb", "In", "Nb", "Nb", "Ge", "Nb", "In", "Nb", "Nb", "Nb", "Nb", "In", "Nb", "Nb", "In", "Nb", "Nb", "Nb", "In", "Nb", "Nb", "Nb", "In", "Nb", "Nb", "Nb", "In", "Nb", "Nb", "Nb", "In"], "cartesian_positions_angstrom": [[-4.443, 5.502, -15.559], [0.374, 4.804, -14.992], [1.437, 1.859, -14.851], [3.451, 3.784, -14.852], [-1.646, 6.812, -14.869], [-3.53, 9.015, -14.749], [-2.765, 4.064, -14.442], [-5.793, 7.311, -13.882], [-1.249, 2.388, -13.119], [1.531, 3.789, -12.922], [-1.413, 8.722, -12.612], [-3.339, 6.714, -12.418], [-4.582, 9.96, -12.364], [-0.454, 5.571, -12.33], [0.531, 0.616, -12.314], [-3.033, 4.056, -11.886], [-5.753, 6.959, -10.946], [-0.01, 3.182, -10.835], [-3.125, 8.746, -10.554], [1.519, 5.893, -10.149], [-1.761, 6.038, -10.075], [2.205, 2.195, -9.963], [-6.044, 8.126, -8.671], [-1.972, 4.055, -8.6], [-2.038, 7.93, -8.507], [2.081, 4.046, -8.399], [-4.068, 7.972, -7.138], [-3.978, 4.066, -7.137], [-7.948, 8.034, -7.084], [-0.004, 3.997, -7.098], [0.015, 2.007, -5.658], [-0.008, 6.038, -5.707], [-4.025, 6.023, -5.656], [-4.008, 10.006, -5.7], [-2.007, 10.033, -4.257], [2.007, 2.007, -4.257], [2.007, 6.02, -4.257], [-2.007, 6.02, -4.257], [-6.02, 8.027, -2.838], [2.007, 4.013, -2.838], [-2.007, 4.013, -2.838], [-2.007, 8.027, -2.838], [0.0, 8.027, -1.419], [-4.013, 8.027, -1.419], [4.013, 4.013, -1.419], [0.0, 4.013, -1.419], [-4.013, 6.02, 0.0], [-4.013, 10.033, 0.0], [0.0, 2.007, 0.0], [0.0, 6.02, 0.0], [2.007, 6.02, 1.419], [-2.007, 6.02, 1.419], [-2.007, 10.033, 1.419], [2.007, 2.007, 1.419], [-2.007, 4.013, 2.838], [-2.007, 8.027, 2.838], [-6.02, 8.027, 2.838], [2.007, 4.013, 2.838], [4.013, 4.013, 4.257], [0.0, 4.013, 4.257], [0.0, 8.027, 4.257], [-4.013, 8.027, 4.257], [-0.008, 2.005, 5.706], [0.011, 6.02, 5.664], [-3.994, 6.016, 5.71], [-4.019, 10.036, 5.651], [-2.03, 10.06, 7.08], [2.037, 2.054, 7.087], [-1.953, 6.001, 7.136], [1.964, 5.984, 7.131], [-5.983, 8.052, 8.478], [-1.977, 8.05, 8.522], [1.904, 4.002, 8.604], [-1.996, 3.974, 8.612], [0.02, 0.309, 9.845], [-4.071, 7.566, 9.998], [-0.108, 3.623, 10.186], [-4.121, 4.454, 10.202], [-1.785, 6.085, 10.556], [-3.917, 10.097, 10.759], [0.944, 6.132, 10.822], [-5.68, 6.074, 11.798], [-0.704, 1.562, 12.059], [-3.765, 8.192, 12.585], [2.145, 2.5, 12.614], [-0.889, 7.669, 12.704], [0.001, 4.558, 12.711], [-2.672, 5.618, 13.156], [-7.148, 7.831, 13.289], [-2.35, 2.883, 13.942], [-5.307, 6.271, 14.411], [2.314, 4.28, 14.964], [0.344, 2.323, 14.949], [-4.753, 9.346, 15.056], [-2.507, 7.562, 15.203], [-0.608, 5.312, 15.13], [-3.716, 4.681, 15.729], [-7.105, 7.721, 16.235], [-2.208, 2.84, 16.906], [-5.371, 10.011, 17.406], [-2.435, 9.204, 17.569], [0.628, 4.072, 17.429], [-4.442, 7.19, 17.454], [-1.402, 6.182, 17.544], [-0.632, 1.366, 18.047], [-3.764, 4.567, 18.658], [-7.003, 7.632, 19.226], [-2.075, 6.952, 19.822], [0.804, 5.892, 19.843], [-4.234, 8.875, 19.916], [-1.145, 3.865, 19.834], [1.749, 2.914, 19.873], [-5.488, 6.112, 20.419], [-0.572, 1.197, 21.029]]}}], "notes_on_the_results": {"notes": ["at hole barriers under 0.02 eV the Fermi level is inside r²SCAN's own valence band, whose holes may hold the barrier up", "in its cell the two crystals have mixed, so the interface isn't abrupt: the barrier there is that of the mixed layer found, and not of the contact's own crystal and face, and the interface energy includes the heat of that reaction, as far as this thin cell and short search let it go"]}, "run_times": ["structure search with the learned potential PET-MAD, 2 runs (104 to 114 atoms): 369 to 396 s each on 16 vCPUs (Intel Xeon).", "r²SCAN relaxation in our DFT code (114 atoms): 149 s on 16 vCPUs (Intel Xeon).", "r²SCAN single point in our DFT code (114 atoms): 391 s on 16 vCPUs (AMD EPYC)."]}